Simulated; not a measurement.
{"formula": "Sr2Cu3InGa4", "space_group": "P-4m2", "property": "electric field gradients and quadrupole couplings", "method": {"name": "r²SCAN", "program": "dft", "known_error": "In our tests on 74 crystals, 83 quadrupole couplings of various elements lay typically 10% from the measured ones, and within 25% four times in five, though small ones can be far off."}, "notes": ["The gradients are for atoms at rest. Vzz is the tensor's principal value of largest size. A coupling is the size of eQVzz/h, for the isotope's tabulated quadrupole moment Q (Stone, IAEA, INDC(NDS)-0833, 2021). A site's number counts its element's sites in the structure's order.", "Spin–orbit coupling is left out, which can move the gradients at and beside In. In our tests it moved some heavy elements' by next to nothing, and Bi's in Bi₂Se₃ by over half."], "caution": "Some of these results are doubtful; see the notes after them.", "values": {"sites": {"Sr": {"Vzz_1e21_V_per_m2": 2.65, "asymmetry": 0.44, "isotope": "87Sr", "quadrupole_coupling_size_MHz": 19.6, "highest_NQR_line_MHz": 3.21}, "Cu1": {"Vzz_1e21_V_per_m2": -0.43, "asymmetry": 0.0, "Vzz_axis": "along c", "isotope": "63Cu", "quadrupole_coupling_size_MHz": 2.31, "highest_NQR_line_MHz": 1.15}, "Cu2": {"Vzz_1e21_V_per_m2": -0.92, "asymmetry": 0.43, "Vzz_axis": "along c (towards a neighbouring Ga)", "isotope": "63Cu", "quadrupole_coupling_size_MHz": 4.9, "highest_NQR_line_MHz": 2.52}, "In": {"Vzz_1e21_V_per_m2": -5.06, "asymmetry": 0.0, "isotope": "115In", "quadrupole_coupling_size_MHz": 94.5, "highest_NQR_line_MHz": 15.7}, "Ga1": {"Vzz_1e21_V_per_m2": -2.75, "asymmetry": 0.0, "isotope": "69Ga", "quadrupole_coupling_size_MHz": 11.4, "highest_NQR_line_MHz": 5.68}, "Ga2": {"Vzz_1e21_V_per_m2": -2.53, "asymmetry": 0.0, "isotope": "69Ga", "quadrupole_coupling_size_MHz": 10.5, "highest_NQR_line_MHz": 5.23}, "Ga3": {"Vzz_1e21_V_per_m2": 1.67, "asymmetry": 0.33, "isotope": "69Ga", "quadrupole_coupling_size_MHz": 6.89, "highest_NQR_line_MHz": 3.51}}}, "structure": {"cell": {"a": 4.305, "c": 10.743}, "sites": [["Sr", "2g", 0, 0.5, 0.2598], ["Cu", "1a", 0, 0, 0], ["Cu", "2g", 0, 0.5, 0.6201], ["In", "1b", 0.5, 0.5, 0], ["Ga", "1c", 0.5, 0.5, 0.5], ["Ga", "1d", 0, 0, 0.5], ["Ga", "2g", 0, 0.5, 0.8508]], "relaxed_in": "r²SCAN", "starting_structure": "a calculated one from the Alexandria database"}, "ground_state": {"method": "r²SCAN", "program": "dft", "energy_above_hull_meV_per_atom": 65, "magnetic_order": "none"}, "notes_on_the_results": {"notes": ["At Cu1, a coarser mesh of k-points changes the gradient by 6%.", "By Löwdin's projections, Cu1's d orbitals hold 9.73 electrons, and dxy + dx²−y² − (dxz + dyz)/2 − dz² is +0.01, with z along the axis of Vzz; Cu2's d orbitals hold 9.69 electrons, and dxy + dx²−y² − (dxz + dyz)/2 − dz² is −0.01, with z along the axis of Vzz. These counts move charge from anions to cations, so they compare only between sites with like neighbours, and to about 0.03 electron. A positive imbalance makes Vzz more positive, but uneven p orbitals, which aren't counted, often outweigh it.", "At Sr, In, Ga1, Ga2 and Ga3, a coarser mesh of k-points may change the gradient by up to a quarter, or by 0.04 × 10²¹ V/m² where it is small."]}, "run_times": {"this_property": ["r²SCAN single point with electric field gradients, 2 runs (10 atoms): 20 s (968 k-points) and 37 s (1,960 k-points) on 16 vCPUs (AMD EPYC).", "r²SCAN single point (10 atoms, 432 k-points): 46 s on 4 vCPUs (AMD EPYC).", "Together these used 18 vCPU-minutes."]}}